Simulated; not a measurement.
{"formula": "MgIn2S4", "space_group": "Imma", "property": "the bulk modulus, at the volume where the RPA's energy is least", "method": {"name": "the RPA on the bulk modulus, starting from the crystal as relaxed in r²SCAN", "program": "VASP 6.6.1; our DFT code", "by_quantity": ["bulk modulus: RPA"], "in_general": "Exact exchange plus correlation in the random-phase approximation (RPA), on r²SCAN's orbitals (usually PBEsol's with Na), at five volumes, without vibrations. The ground state's method gives the curve's shape. Against measurements listed by Goldzak et al. (2022) and Levämäki et al. (2014), it missed on average by 2% for seven simple insulators, 4% for ten nonmagnetic transition metals and 7% for five soft metals. r²SCAN missed by 3, 8 and 6%. VASP gives the exchange and correlation energies, or our DFT code for a soft metal, and the other repeats them only in a separate check. Our own scripts choose the cells, combine and extrapolate the runs, and fit the curve.", "caveats": ["The error is judged from the energies' scatter and their changes with the settings, and from the error of the volume, on which a modulus depends steeply. It leaves out the RPA's own error.", "The real crystal is a cubic spinel that is mostly inverse, with Mg and In mixed on the octahedral sites. This is an ordered model of the wholly inverse one, in Imma, whose a and b axes lie at 45° to the cube's."]}, "notes": ["VASP calculated the energy by the RPA, with exact exchange, on r²SCAN's orbitals, at 18.22, 20.13, 22.25, 24.59 and 27.18 Å³ per atom. The cell's shape changes as it does under a slight pressure in r²SCAN. At each volume, r²SCAN relaxed the atoms.", "The exact exchange has a correction for the frozen outer core of In, from separate runs with and without those shells in the valence.", "The error is judged from the energies' scatter and their changes with the settings, and from the error of the volume, on which a modulus depends steeply. It leaves out the RPA's own error. The calculations went as far as 16 k-points, with reduced cutoffs on the finest mesh."], "structure": {"cell": {"a": 7.662, "b": 7.579, "c": 10.729}, "sites": [["Mg", "4a", 0, 0, 0], ["In", "4c", 0.25, 0.25, 0.25], ["In", "4e", 0, 0.25, 0.6152], ["S", "8h", 0, 0.0121, 0.2417], ["S", "8i", 0.2283, 0.25, 0.0083]], "relaxed_in": "r²SCAN", "starting_structure": "a guess, made by putting its elements into the structure of NiFe2O4 from the Materials Project"}, "values": {"bulk_modulus_by_the_RPA_in_GPa": 80}, "notes_on_the_results": {"notes": ["Bulk modulus by the RPA: 80 ± 5 GPa, at zero pressure and without vibrations. That is at 21.84 Å³ per atom, where its energy is least.", "From the same cells r²SCAN gives 74 GPa, at its own 22.25 Å³ per atom, and 81 at the RPA's volume.", "At those volumes the RPA's energy lies 204, 39, 0, 68 and 218 meV per atom above the lowest of them, and r²SCAN's figures are 242, 56, 0, 48 and 175.", "r²SCAN's curve is scaled and tilted to fit the RPA's energies, which scatter about it by 1.5 meV per atom. The symmetry is kept, so nothing here tests whether the crystal is stable."], "on_the_method": {"uncertainty_of_the_calculation": {"bulk modulus": "4.1 GPa"}}}, "run_times": {"this_calculation": ["Our DFT code, r²SCAN relaxation in a fixed cell, 8 runs (14 atoms, 5×5×5 k-mesh): from 8 s (3 steps) to 29 s (4 steps) on 16 vCPUs, summing to 1.9 min."]}}